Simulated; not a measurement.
{"material": "amorphous SiO₂/largely crystalline HfO₂ with an oxide layer of 75% Ga and 25% Al", "family": "dipole layers between amorphous silica and largely crystalline hafnia", "design": {"dopant": "Al", "codopant": "Ga", "share": 75}, "added_cations_1e14_per_cm2": {"Al": 1.81, "Ga": 5.44}, "method": "Learned potentials made this structure. NEP89 quenched the two films, and PET-MAD relaxed them, and then, with every mass set to 25 u, melted the middle of the stack at 5000 K, held it at 3200 K for 4.5 ps, cooled it to 1400 K in 9 ps and then to 100 K, and relaxed it. r²SCAN at 500 eV (PAW, Γ point, dipole correction) then relaxed it for up to 12 steps, towards 0.12 eV/Å. Atoms tagged 0 stayed where the potentials put them, and those tagged 2 moved as one body. The undoped stacks' and crystalline oxides' values were calculated beforehand in the DFT code, with the same PAW files. A threshold shift is the vacuum step of a blank, which is the same stack with a layer of HfO₂, less this stack's.", "check_against_measurements": "This method missed its check: for six elements, differences between mean shifts were 0.32 V off, where 0.25 was allowed and predicting no change gives 0.44. That supports a large change's direction, and not its size. The other quantities are unchecked. Measured with Al alone, in other stacks: +40 mV for each 10¹⁴/cm² (Suarez-Segovia et al., IEEE Electron Device Letters), and +0.12 V for 0.56 nm of its oxide (Zheng et al., IEEE Transactions on Electron Devices, 2022). No measured shift was compared for Ga.", "limits": "There is no silicon channel, gate metal or fixed charge, and the layer was put at the interface by hand. The potentials have no explicit long-range electrostatics. PET-MAD's energies favour large dipoles more than r²SCAN's do, so it probably exaggerates differences between layers. The slab's free faces can set its gap. The melt's height is fixed by an assumed volume for each oxide, which the added thickness mostly repeats.", "note": "This is one small glass. Its step scatters from glass to glass by 0.6 to 1.2 V, depending on the layer, so only the mean of many is a prediction. A state's shares are as the DFT code divides it among the atoms, and another division would give other shares.", "zero_of_the_shifts": "The blank only adds HfO₂ to HfO₂, which should shift nothing, yet its vacuum step lies 0.26 ± 0.05 V from that of the stack with no layer, for an unknown cause. So the zero of these shifts is unsure by about that much, and those from the blank were mostly more negative than the measured ones.", "threshold_shift_of_all_cells_V": {"mean": 0.098, "standard_error": 0.073, "cells": 128, "mean_from_the_stack_with_no_layer": 0.363}, "r2SCAN": {"vacuum_step_hafnia_less_silica_eV": -0.839, "slab_gap_eV": 3.336, "highest_filled_state_shares": {"O": 0.95, "Si": 0.0, "Hf": 0.05, "Ga": 0.0, "Al": 0.0}, "lowest_empty_state_shares": {"O": 0.55, "Si": 0.05, "Hf": 0.23, "Ga": 0.16, "Al": 0.01}, "threshold_shift_V": -0.99, "largest_force_left_eV_per_angstrom": 0.093, "dopants": {"Al": {"effective_coordination_number": 4.31, "oxygen_bond_angstrom": 1.797, "share_of_its_oxygens_on_Si": 0.0, "share_of_its_oxygens_on_Hf": 1.0}, "Ga": {"effective_coordination_number": 3.89, "oxygen_bond_angstrom": 1.836, "share_of_its_oxygens_on_Si": 0.74, "share_of_its_oxygens_on_Hf": 0.52}}, "Si_O_Si_bridges": 37, "oxygens_on_one_Si": 22, "O_O_bonds": 0}, "structure_from_the_learned_potentials": {"cell_angstrom": [10.5, 10.5, 28.0], "elements": "O O Si O O Si O O O O Si Si O Si O O Si Si Si O Si O O O Si Si O O O O Si Si O O O O Si O O O O O Si O Si Si O Si O O O O Si O O O O O O O O Si O Si Si Si O O Si O O O O O Hf O O O O O O Hf Hf Hf Hf O Hf Hf O O O O O O O Hf O Hf O O O O O O Hf O Hf Hf O O Hf O Hf O O O O O Hf Hf Hf O O Hf O O O Hf O O O Hf Hf O O Hf O O O O Hf Hf O O O O Ga Ga Ga O O Al Al O O O O O Ga O Ga Ga O O", "tags": "10011100110111100111001010010100011010000001010000110001011001111111010121122121211112211111222221211221122211222122111111112222111221221211222211111111111111111111", "positions_angstrom": [[1.382, 3.208, 14.649], [4.109, 6.675, 7.209], [1.584, 4.051, 7.732], [8.417, 5.209, 14.202], [8.613, 3.204, 12.233], [9.261, 0.994, 15.349], [2.352, 7.379, 5.456], [8.678, 5.124, 7.349], [5.294, 2.676, 8.941], [8.832, 3.416, 9.467], [1.629, 8.667, 6.176], [1.329, 1.666, 13.94], [0.525, 5.808, 14.192], [1.843, 8.067, 9.345], [5.075, 0.015, 9.841], [1.655, 8.47, 7.803], [7.398, 9.168, 8.265], [2.592, 5.207, 10.294], [7.869, 10.363, 11.168], [4.464, 2.411, 12.999], [3.836, 0.393, 6.034], [2.869, 3.189, 7.264], [4.114, 4.633, 10.378], [0.127, 3.354, 7.568], [4.592, 3.481, 14.159], [7.943, 5.652, 5.985], [7.91, 9.407, 5.165], [0.369, 7.963, 9.953], [6.96, 10.434, 7.345], [2.641, 6.694, 9.654], [5.672, 6.67, 7.629], [6.789, 10.482, 5.724], [5.194, 10.15, 5.484], [3.169, 1.725, 10.052], [1.709, 4.288, 9.318], [5.534, 3.272, 6.39], [9.564, 6.285, 13.721], [0.074, 8.82, 5.688], [6.182, 8.06, 8.324], [6.534, 6.389, 6.298], [7.602, 4.289, 5.113], [2.514, 9.981, 5.782], [3.943, 3.288, 6.035], [2.73, 9.241, 10.027], [9.007, 8.393, 5.891], [4.138, 9.511, 10.745], [3.984, 0.674, 7.64], [2.973, 6.073, 6.203], [8.116, 2.613, 7.016], [3.692, 1.853, 5.28], [9.337, 9.943, 11.751], [6.841, 9.981, 12.369], [9.042, 3.619, 7.864], [3.614, 4.779, 5.381], [7.008, 1.477, 5.08], [1.637, 10.0, 18.953], [8.846, 6.849, 5.338], [3.872, 10.334, 12.184], [6.129, 3.929, 14.341], [8.65, 8.45, 7.489], [5.913, 5.393, 8.597], [4.38, 1.316, 9.071], [7.674, 1.388, 10.69], [9.474, 8.682, 15.662], [5.459, 4.174, 9.606], [7.952, 2.986, 10.763], [9.441, 6.838, 12.238], [6.613, 3.917, 10.727], [7.038, 2.917, 5.85], [7.787, 9.452, 9.803], [1.665, 5.462, 6.954], [1.816, 1.971, 17.89], [0.474, 6.234, 22.914], [9.77, 2.605, 19.128], [1.994, 3.505, 16.635], [8.114, 7.975, 20.905], [5.394, 0.98, 21.1], [3.939, 2.833, 15.557], [8.158, 2.724, 22.859], [6.853, 8.005, 16.56], [0.469, 2.734, 22.919], [2.332, 8.804, 15.681], [7.968, 8.25, 18.74], [8.951, 3.137, 17.347], [5.358, 9.04, 13.198], [0.467, 9.737, 22.92], [6.866, 4.475, 22.487], [2.68, 7.924, 18.852], [1.514, 7.63, 17.027], [5.064, 1.171, 17.296], [8.025, 5.032, 17.016], [6.539, 6.807, 18.878], [8.114, 4.473, 20.901], [8.158, 9.72, 22.865], [5.393, 4.48, 21.097], [1.616, 7.985, 22.491], [0.144, 0.982, 21.103], [0.105, 0.747, 18.803], [2.864, 7.991, 20.904], [0.435, 9.06, 15.134], [4.222, 9.543, 19.168], [8.114, 0.972, 20.907], [5.393, 7.983, 21.099], [0.17, 4.323, 17.074], [7.212, 5.04, 19.015], [0.142, 7.985, 21.104], [4.278, 2.731, 21.386], [6.865, 7.976, 22.49], [7.281, 2.85, 18.356], [5.454, 4.477, 18.084], [1.614, 0.985, 22.494], [8.163, 6.219, 22.86], [9.529, 2.729, 21.388], [2.854, 5.1, 17.096], [5.717, 2.728, 22.914], [2.91, 9.736, 22.864], [1.244, 6.535, 19.27], [8.336, 2.368, 15.293], [0.136, 6.291, 17.798], [7.072, 6.323, 15.579], [5.376, 9.362, 17.193], [9.432, 9.743, 19.26], [3.966, 6.446, 19.261], [3.297, 0.794, 18.736], [2.865, 4.483, 20.901], [2.915, 6.235, 22.855], [2.912, 2.738, 22.862], [9.531, 6.229, 21.388], [1.654, 2.063, 12.437], [2.373, 0.639, 14.647], [4.259, 2.487, 19.29], [9.527, 9.732, 21.391], [6.863, 0.975, 22.491], [9.862, 1.258, 16.864], [5.721, 6.229, 22.911], [4.282, 6.232, 21.382], [9.091, 6.2, 19.154], [0.143, 4.48, 21.103], [4.02, 7.795, 17.115], [9.422, 8.011, 17.16], [1.619, 4.482, 22.489], [4.277, 9.732, 21.389], [5.716, 9.728, 22.917], [2.864, 0.989, 20.907], [5.182, 5.819, 15.98], [3.214, 10.213, 16.832], [4.046, 0.938, 15.578], [7.821, 3.496, 13.797], [4.35, 6.447, 14.465], [3.338, 7.916, 14.205], [5.996, 7.197, 13.918], [4.389, 5.867, 17.638], [5.538, 2.706, 18.121], [5.167, 10.038, 15.069], [8.569, 10.036, 15.43], [4.872, 8.242, 11.403], [10.323, 1.13, 14.169], [8.903, 7.454, 14.739], [3.308, 1.593, 11.831], [6.795, 9.742, 18.473], [1.717, 4.66, 13.39], [9.857, 8.306, 11.314], [1.878, 5.204, 11.729], [3.611, 4.828, 13.897]]}, "structure_after_r2SCAN": {"cell_angstrom": [10.5, 10.5, 28.0], "elements": "O O Si O O Si O O O O Si Si O Si O O Si Si Si O Si O O O Si Si O O O O Si Si O O O O Si O O O O O Si O Si Si O Si O O O O Si O O O O O O O O Si O Si Si Si O O Si O O O O O Hf O O O O O O Hf Hf Hf Hf O Hf Hf O O O O O O O Hf O Hf O O O O O O Hf O Hf Hf O O Hf O Hf O O O O O Hf Hf Hf O O Hf O O O Hf O O O Hf Hf O O Hf O O O O Hf Hf O O O O Ga Ga Ga O O Al Al O O O O O Ga O Ga Ga O O", "tags": "10011100110111100111001010010100011010000001010000110001011001111111010121122121211112211111222221211221122211222122111111112222111221221211222211111111111111111111", "positions_angstrom": [[1.4, 3.646, 14.5], [4.109, 6.675, 7.209], [1.584, 4.051, 7.732], [8.411, 5.62, 14.223], [8.59, 3.444, 12.243], [9.219, 1.503, 15.372], [2.352, 7.379, 5.456], [8.678, 5.124, 7.349], [5.282, 2.734, 8.937], [8.834, 3.548, 9.468], [1.629, 8.667, 6.176], [1.288, 2.063, 13.874], [0.522, 6.324, 14.133], [1.887, 8.135, 9.35], [5.08, 0.126, 9.842], [1.655, 8.47, 7.803], [7.398, 9.168, 8.265], [2.581, 5.295, 10.257], [7.907, 10.539, 11.114], [4.236, 2.841, 12.882], [3.836, 0.393, 6.034], [2.869, 3.189, 7.264], [4.085, 4.685, 10.385], [0.127, 3.354, 7.568], [4.507, 3.921, 14.006], [7.943, 5.652, 5.985], [7.91, 9.407, 5.165], [0.432, 8.005, 9.989], [6.96, 10.434, 7.345], [2.709, 6.77, 9.61], [5.672, 6.67, 7.629], [6.789, 10.482, 5.724], [5.194, 10.15, 5.484], [3.109, 1.8, 9.96], [1.713, 4.343, 9.304], [5.534, 3.272, 6.39], [9.517, 6.708, 13.697], [0.074, 8.82, 5.688], [6.182, 8.06, 8.324], [6.534, 6.389, 6.298], [7.602, 4.289, 5.113], [2.514, 9.981, 5.782], [3.943, 3.288, 6.035], [2.746, 9.326, 10.033], [9.007, 8.393, 5.891], [4.12, 9.686, 10.779], [3.984, 0.674, 7.64], [2.973, 6.073, 6.203], [8.116, 2.613, 7.016], [3.692, 1.853, 5.28], [9.397, 10.172, 11.656], [6.895, 10.242, 12.342], [9.042, 3.619, 7.864], [3.614, 4.779, 5.381], [7.008, 1.477, 5.08], [1.689, 10.618, 18.953], [8.846, 6.849, 5.338], [3.849, 10.615, 12.154], [6.051, 4.315, 14.14], [8.65, 8.45, 7.489], [5.913, 5.393, 8.597], [4.361, 1.383, 9.044], [7.718, 1.552, 10.632], [9.507, 9.178, 15.578], [5.434, 4.218, 9.623], [7.964, 3.144, 10.775], [9.311, 7.124, 12.183], [6.584, 4.003, 10.742], [7.038, 2.917, 5.85], [7.801, 9.53, 9.795], [1.665, 5.462, 6.954], [1.862, 2.557, 17.8], [0.538, 6.862, 22.874], [9.833, 3.23, 19.078], [1.995, 4.055, 16.527], [8.179, 8.604, 20.865], [5.458, 1.608, 21.06], [3.905, 3.335, 15.452], [8.223, 3.352, 22.819], [6.88, 8.551, 16.542], [0.533, 3.363, 22.879], [2.366, 9.377, 15.604], [8.043, 8.839, 18.702], [8.977, 3.704, 17.312], [5.372, 9.433, 13.235], [0.531, 10.365, 22.88], [6.931, 5.103, 22.446], [2.733, 8.534, 18.812], [1.564, 8.244, 16.997], [5.089, 1.764, 17.238], [8.055, 5.605, 17.014], [6.605, 7.405, 18.895], [8.179, 5.101, 20.861], [8.223, 10.349, 22.825], [5.458, 5.108, 21.056], [1.681, 8.614, 22.451], [0.208, 1.61, 21.063], [0.15, 1.35, 18.785], [2.929, 8.62, 20.864], [0.461, 9.526, 15.024], [4.285, 10.156, 19.126], [8.179, 1.6, 20.867], [5.458, 8.611, 21.058], [0.196, 4.894, 16.978], [7.247, 5.634, 19.009], [0.206, 8.613, 21.064], [4.343, 3.359, 21.346], [6.929, 8.604, 22.45], [7.323, 3.423, 18.34], [5.491, 5.059, 18.082], [1.679, 1.613, 22.454], [8.228, 6.848, 22.82], [9.594, 3.358, 21.348], [2.874, 5.64, 17.002], [5.782, 3.356, 22.874], [2.974, 10.365, 22.824], [1.303, 7.147, 19.238], [8.279, 2.861, 15.302], [0.215, 6.863, 17.764], [7.113, 6.861, 15.612], [5.415, 9.922, 17.184], [9.489, 10.34, 19.209], [4.006, 7.041, 19.216], [3.341, 1.398, 18.691], [2.93, 5.111, 20.86], [2.979, 6.863, 22.815], [2.976, 3.366, 22.822], [9.596, 6.857, 21.348], [1.511, 2.174, 12.314], [2.35, 1.094, 14.656], [4.316, 3.079, 19.255], [9.592, 10.36, 21.351], [6.928, 1.603, 22.451], [9.855, 1.792, 16.861], [5.786, 6.857, 22.87], [4.346, 6.86, 21.342], [9.165, 6.793, 19.114], [0.208, 5.108, 21.062], [4.082, 8.342, 17.08], [9.47, 8.537, 17.087], [1.684, 5.111, 22.449], [4.342, 10.36, 21.349], [5.781, 10.356, 22.877], [2.929, 1.617, 20.867], [5.233, 6.301, 15.964], [3.241, 10.747, 16.823], [4.05, 1.464, 15.555], [7.779, 3.933, 13.756], [4.391, 6.896, 14.455], [3.4, 8.389, 14.206], [6.047, 7.633, 13.925], [4.396, 6.41, 17.604], [5.59, 3.286, 18.088], [5.174, 10.567, 15.031], [8.575, 10.522, 15.422], [4.867, 8.479, 11.518], [10.277, 1.615, 14.195], [8.907, 7.937, 14.671], [3.192, 1.836, 11.749], [6.859, 10.319, 18.428], [1.702, 5.16, 13.372], [9.83, 8.52, 11.209], [1.803, 5.357, 11.649], [3.591, 5.33, 13.831]]}, "run_times": ["melt and quench of 2 cells with the learned potential PET-MAD, 64 runs (164 atoms): 2,758 to 4,999 s each on 4 vCPUs (AMD EPYC, Intel Xeon).", "r²SCAN relaxation, 128 runs (164 atoms): 114 to 558 s each on 16 vCPUs (AMD EPYC, Intel Xeon).", "HSE06 single point, 4 runs (164 atoms): 427 to 525 s each on 16 vCPUs (AMD EPYC)."]}